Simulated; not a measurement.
{"formula": "C18H16O3", "space_group": "P-1", "property": "Bader charges", "method": {"name": "r²SCAN+rVV10, with Bader's analysis of the density", "program": "our DFT code", "known_error": "In our tests on over 100 crystals, our DFT code's and VASP's mean charges of an element differed by 0.01 e in the median, and by about 0.3 e at most, in perchlorates, where our DFT code's match a calculation with all the electrons."}, "notes": ["Sites are numbered by element in the order of the structure's list, and are given only where an element's atoms differ by 0.05 e or more.", "A Bader charge is not an oxidation state: in a salt it's usually smaller, and in an alloy it also counts how the atoms share the space.", "Our own script averages the atoms' charges, and gives any maximum of the density on a bond between two like atoms of a non-metal or metalloid to those atoms.", "The remaining notes are on the crystal's structure and ground state.", "In a crystal of molecules, the gap in r²SCAN+rVV10 was typically 35 to 45% narrower than by G₀W₀ in our tests."], "caution": "The crystal's structure or ground state is in some doubt; see the notes after the results.", "structure": {"cell": {"a": 8.503, "b": 8.943, "c": 9.973, "alpha": 99.79, "beta": 110.85, "gamma": 100.45}, "sites": [["C", "2i", -0.0015, 0.1991, 0.1255], ["C", "2i", 0.0496, 0.6604, 0.8577], ["C", "2i", 0.0231, 0.4496, 0.2794], ["C", "2i", 0.1224, 0.1733, 0.2477], ["C", "2i", 0.1474, 0.4208, 0.4002], ["C", "2i", 0.1891, 0.1951, 0.7657], ["C", "2i", 0.2353, 0.8366, 0.6027], ["C", "2i", 0.1989, 0.2823, 0.3848], ["C", "2i", 0.2402, 0.9711, 0.3445], ["C", "2i", 0.2186, 0.293, 0.901], ["C", "2i", 0.2759, 0.0071, 0.6073], ["C", "2i", 0.2798, 0.0685, 0.4931], ["C", "2i", 0.3094, 0.1126, 0.752], ["C", "2i", 0.3332, 0.2426, 0.5075], ["C", "2i", 0.3713, 0.315, 0.0258], ["C", "2i", 0.4125, 0.4329, 0.1676], ["C", "2i", 0.4586, 0.128, 0.8779], ["C", "2i", 0.511, 0.7708, -0.0119], ["H", "2i", -0.0169, 0.5576, 0.2919], ["H", "2i", 0.0582, 0.8876, 0.9803], ["H", "2i", 0.0717, 0.1819, 0.6686], ["H", "2i", 0.1458, 0.6385, 0.9529], ["H", "2i", 0.1496, 0.8121, 0.6602], ["H", "2i", 0.1787, 0.7607, 0.4908], ["H", "2i", 0.1217, 0.3535, 0.9101], ["H", "2i", 0.2068, 0.5059, 0.5073], ["H", "2i", 0.3566, 0.8073, 0.6624], ["H", "2i", 0.3453, 0.3094, 0.6144], ["H", "2i", 0.3918, 0.7567, 0.8926], ["H", "2i", 0.2963, 0.4642, 0.1729], ["H", "2i", 0.4206, 0.7557, 0.4359], ["H", "2i", 0.4968, 0.4593, 0.8257], ["H", "2i", 0.4734, 0.3911, 0.2653], ["H", "2i", 0.4466, 0.9358, 0.1297], ["O", "2i", 0.1715, 0.0341, 0.2279], ["O", "2i", 0.2622, 0.8412, 0.3127], ["O", "2i", 0.4948, 0.2814, 0.491]], "relaxed_in": "r²SCAN+rVV10", "starting_structure": "a measured one from the Crystallography Open Database"}, "values": {"mean_charges_e": {"C": 0.12, "H": 0.09, "O": -1.18}, "charges_of_unlike_sites_e": {"C1": 0.0, "C2": -0.04, "C3": -0.03, "C4": 0.4, "C5": -0.02, "C6": -0.05, "C7": -0.03, "C8": 0.02, "C9": 1.55, "C10": -0.04, "C11": 0.0, "C12": -0.03, "C13": -0.03, "C14": 0.56, "C15": 0.0, "C16": -0.03, "C17": -0.04, "C18": -0.04, "H1": 0.05, "H2": 0.11, "H3": 0.03, "H4": 0.06, "H5": 0.05, "H6": 0.04, "H7": 0.05, "H8": 0.06, "H9": 0.07, "H10": 0.05, "H11": 0.05, "H12": 0.03, "H13": 0.61, "H14": 0.03, "H15": 0.05, "H16": 0.06, "O1": -1.17, "O2": -1.23, "O3": -1.14}, "mean_basin_volumes_Å3": {"C": 10.1, "H": 6.2, "O": 16.6}}, "ground_state": {"method": "r²SCAN+rVV10", "program": "our DFT code", "energy_above_hull_meV_per_atom": 189, "magnetic_order": "none"}, "notes_on_the_results": {"notes": ["The remaining notes are on the crystal's structure and ground state.", "The crystal's relaxation moved far from the starting structure.", "Its volume ends 9% smaller and its cell's a ends 6% shorter than in the measured structure from which it began. The calculation leaves out thermal and zero-point expansion."]}, "run_times": {"this_property": ["Our DFT code, r²SCAN+rVV10 single point with Bader charges (74 atoms, 72 k-points): 46 s on 16 vCPUs (AMD EPYC)."]}}